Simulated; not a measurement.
{"formula": "Sr16Ru15O48", "space_group": "P-1", "property": "Bader charges", "method": {"name": "r²SCAN, with Bader's analysis of the density", "program": "our DFT code", "known_error": "In our tests on over 100 crystals, our DFT code's and VASP's mean charges of an element differed by 0.01 e in the median, and by about 0.3 e at most, in perchlorates, where our DFT code's match a calculation with all the electrons."}, "notes": ["Sites are numbered by element in the order of the structure's list, and are given only where an element's atoms differ by 0.05 e or more.", "A Bader charge is not an oxidation state: in a salt it's usually smaller, and in an alloy it also counts how the atoms share the space.", "Our own script averages the atoms' charges, and gives any maximum of the density on a bond between two like atoms of a non-metal or metalloid to those atoms.", "Electrons between the atoms, as in an electride, count as an atom's unless the density has a maximum there.", "The remaining notes are on the crystal's structure and ground state.", "Without a U, r²SCAN can turn an insulating oxide or halide with moments into a metal.", "r²SCAN can give a metal moments that are too large, or that the real one lacks, and can choose the wrong order."], "caution": "The crystal's structure or ground state is in some doubt; see the notes after the results.", "values": {"mean_charges_e": {"Sr": 1.63, "Ru": 1.9, "O": -1.14}, "charges_of_unlike_sites_e": {"Ru1": 1.85, "Ru2": 1.97, "Ru3": 1.84, "Ru4": 1.83, "Ru5": 1.91, "Ru6": 1.96, "Ru7": 1.87, "Ru8": 1.89, "Ru9": 1.91, "Ru10": 1.93, "Ru11": 1.89, "O1": -1.16, "O2": -1.14, "O3": -1.16, "O4": -1.09, "O5": -1.15, "O6": -1.15, "O7": -1.12, "O8": -1.13, "O9": -1.12, "O10": -1.15, "O11": -1.15, "O12": -1.12, "O13": -1.15, "O14": -1.15, "O15": -1.13, "O16": -1.15, "O17": -1.14, "O18": -1.15, "O19": -1.15, "O20": -1.12, "O21": -1.15, "O22": -1.15, "O23": -1.04, "O24": -1.18}, "mean_basin_volumes_Å3": {"Sr": 15.3, "Ru": 10.3, "O": 11.9}}, "structure": {"cell": {"a": 7.85, "b": 7.846, "c": 15.747, "alpha": 89.88, "beta": 90.1, "gamma": 89.65}, "sites": [["Sr", "2i", 0.2609, 0.2411, 0.1261], ["Sr", "2i", 0.2389, 0.7639, 0.8729], ["Sr", "2i", 0.2353, 0.2611, 0.8744], ["Sr", "2i", 0.2589, 0.7389, 0.125], ["Sr", "2i", 0.2687, 0.7291, 0.6157], ["Sr", "2i", 0.2593, 0.74, 0.3845], ["Sr", "2i", 0.2712, 0.264, 0.616], ["Sr", "2i", 0.2625, 0.2676, 0.3842], ["Ru", "1a", 0, 0, 0], ["Ru", "1b", 0, 0, 0.5], ["Ru", "1c", 0, 0.5, 0], ["Ru", "1d", 0.5, 0, 0], ["Ru", "1e", 0.5, 0.5, 0], ["Ru", "1f", 0.5, 0, 0.5], ["Ru", "1g", 0, 0.5, 0.5], ["Ru", "2i", -0.0003, 0.0028, 0.7459], ["Ru", "2i", -0.0002, 0.4975, 0.2517], ["Ru", "2i", 0.4999, 0.5008, 0.7503], ["Ru", "2i", 0.5003, 0.998, 0.2505], ["O", "2i", -0.0211, 0.4711, 0.1256], ["O", "2i", -0.0135, 0.4598, 0.6268], ["O", "2i", 0.0254, 0.0287, 0.1258], ["O", "2i", 0.0306, 0.0449, 0.6235], ["O", "2i", 0.0059, 0.7546, 0.5224], ["O", "2i", 0.0301, 0.7496, 0.0135], ["O", "2i", 0.0356, 0.7513, 0.7331], ["O", "2i", 0.0313, 0.7483, 0.2331], ["O", "2i", 0.238, 0.495, 0.504], ["O", "2i", 0.2485, 0.0046, 0.4817], ["O", "2i", 0.2496, 0.0299, 0.9862], ["O", "2i", 0.2489, 0.0339, 0.2663], ["O", "2i", 0.2508, 0.4689, 0.012], ["O", "2i", 0.2493, 0.4653, 0.2394], ["O", "2i", 0.2494, 0.0313, 0.7658], ["O", "2i", 0.2495, 0.4657, 0.7427], ["O", "2i", 0.4644, 0.7511, 0.2597], ["O", "2i", 0.4688, 0.7494, 0.9862], ["O", "2i", 0.4686, 0.7509, 0.7622], ["O", "2i", 0.4968, 0.7605, 0.4952], ["O", "2i", 0.4646, 0.9838, 0.626], ["O", "2i", 0.4696, 0.9793, 0.1255], ["O", "2i", 0.5114, 0.5118, 0.6342], ["O", "2i", 0.5204, 0.5274, 0.1229]], "relaxed_in": "r²SCAN", "starting_structure": "a calculated one from the Materials Project"}, "ground_state": {"method": "r²SCAN", "program": "our DFT code", "energy_above_hull_meV_per_atom": 12, "magnetic_order": "ferrimagnetic", "kind_of_order_is_decided_in_this_method": false}, "notes_on_the_results": {"notes": ["The remaining notes are on the crystal's structure and ground state.", "The crystal's relaxation moved far from the starting structure.", "The magnetic order is undecided, since the lowest states are too close to rank with confidence.", "The ground state leaves out spin–orbit coupling, which is strong on Ru, and can change or remove the moments, and with them the order and any gap."]}, "run_times": {"this_property": ["Our DFT code, r²SCAN single point with Bader charges (79 atoms, 100 k-points, spin-polarised): 46 min on 16 vCPUs (AMD EPYC)."]}}